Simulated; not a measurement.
{"formula": "ZrAlSi", "space_group": "Cmcm", "property": "relaxed structure and formation energy", "method": {"name": "r²SCAN", "program": "dft", "known_error": "On alloys and other crystals with few anions or none in our tests, it missed measured formation enthalpies by 0.05 eV per atom and volumes by 1.5% on average. Its competing phases and elements may have used any of our builds. Put on one zero, their energies agreed within 0.13 meV per atom in nine of ten, but about one magnetic run in fifty ended in another state."}, "notes": ["A learned potential took the relaxation's first steps, and DFT finished it. No distortion of lower symmetry was looked for, except any that an order of spins or orbitals brings, so the crystal may be unstable against one.", "The hull is built from a list of measured and predicted phases of these elements, in the same method. Most of those were relaxed by a learned potential and then loosely by DFT, which in a few left the potential's cell as it was.", "In our tests the cohesive energies of 22 transition metals missed by 0.4 eV per atom on average, and a compound carries its elements' errors in proportion.", "The states at the Fermi level are averaged over about 0.1 eV.", "The formation energy is relative to ω-Zr (lower in r²SCAN than its usual form), fcc Al and diamond Si.", "Our list of phases has no other structure of this formula, so none was compared."], "values": {"formation_energy_eV_per_atom": -0.614, "energy_above_hull_meV_per_atom": 56, "cohesive_energy_eV_per_atom": 5.26, "band_gap_eV": 0.0, "states_at_fermi_level_per_eV_per_atom": 0.46, "unenhanced_sommerfeld_coefficient_mJ_per_K2_per_mol_of_atoms": 1.08, "density_g_per_cm3": 4.79, "volume_Å3_per_atom": 16.89, "magnetic_order": "none", "dimensions_of_bonding": 3, "is_polar": false, "nearest_neighbours_Å": {"Al–Si": 2.58, "Zr–Si": 2.71}, "neighbours": {"Zr": "5 Si (2 at 2.71, 1 at 2.85 and 2 at 2.88 Å), 6 Al (4 at 3.05 and 2 at 3.13 Å) and 4 Zr at 3.49 Å", "Al": "4 Si at 2.58 Å, 2 Al at 2.73 Å and 6 Zr (4 at 3.05 and 2 at 3.13 Å)", "Si": "4 Al at 2.58 Å and 5 Zr (2 at 2.71, 1 at 2.85 and 2 at 2.88 Å)"}, "shortest_distances_of_other_pairs_Å": {"Si–Si": 3.33}, "lowest_mixture_of_other_formulas": [{"formula": "ZrAl3", "space_group": "I4/mmm", "share_of_atoms": 0.444, "formation_energy_eV_per_atom": -0.525, "structure_is_from": "the Materials Project"}, {"formula": "ZrSi2", "space_group": "Cmcm", "share_of_atoms": 0.333, "formation_energy_eV_per_atom": -0.658, "structure_is_from": "the Materials Project"}, {"formula": "ZrSi", "space_group": "Cmcm", "share_of_atoms": 0.222, "formation_energy_eV_per_atom": -0.98, "structure_is_from": "the Materials Project"}], "energy_above_that_mixture_meV_per_atom": 56}, "structure": {"cell": {"a": 3.946, "b": 9.421, "c": 5.452}, "sites": [["Zr", "4c", 0, 0.2993, 0.25], ["Al", "4a", 0, 0, 0], ["Si", "4c", 0, 0.6019, 0.25]], "relaxed_in": "r²SCAN", "before_relaxation": {"source": "a calculated one from the Alexandria database", "space_group": "Cmcm", "cell": {"a": 3.969, "b": 9.456, "c": 5.467}, "sites": [["Zr", "4c", 0, 0.3007, 0.25], ["Al", "4a", 0, 0, 0], ["Si", "4c", 0, 0.6036, 0.25]]}}, "notes_on_the_results": {"notes": ["No lower state came from starting with parallel or opposed spins."]}, "run_times": {"relaxation_and_ground_state": ["The learned potential PET-MAD, first guess at the structure, which DFT may not use (6 atoms): 11 s on 4 vCPUs (AMD EPYC).", "r²SCAN single point, 10 runs: from 4 s (6 atoms, 320 k-points, light settings) to 12 s (12 atoms, 160 k-points, spin-polarised, light settings) on 4 vCPUs (AMD EPYC), summing to 78 s.", "r²SCAN single point, 2 runs (12 atoms, 210 k-points, spin-polarised, light settings): 5 to 10 s each on 16 vCPUs (AMD EPYC).", "r²SCAN relaxation (6 atoms, 384 k-points, 5 steps): 14 s on 4 vCPUs (AMD EPYC).", "r²SCAN single point with band energies (6 atoms, 480 k-points, bands at 357 k-points): 7 s on 16 vCPUs (AMD EPYC).", "Together these used 13 vCPU-minutes."]}}